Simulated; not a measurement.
{"material": "rutile TiO₂, as a (001) film at +3% biaxial strain", "wanted": "its permittivity, soft modes and gap, as a capacitor's dielectric", "series": ["rutile TiO₂, as a (hkl) film at +3% biaxial strain: the film's plane changes", "rutile TiO₂, as a (001) film under biaxial strain: the strain changes"], "method": "Plane-wave PAW DFT in VASP 6.6.1 (a patched build, r10), at 0 K and without spin, in a neutral periodic cell, Ti₈O₁₆. It has a cutoff of 600 eV, mostly the GW potentials, a correction for Pulay stress, and 16 k-points, moved a quarter of a step off Γ. The learned potential PET-MAD searched for distortions from 33 shaken starts, and PBEsol relaxed its lowest 2 minima and went on from the lowest. Each functional relaxed the atoms and the lattice itself, and went on downhill wherever a vibration at Γ was unstable, alone or with a strain, whose stiffness was taken from the learned potential. So only distortions with this cell's period were tried. The film is a bulk cell with no surfaces, which can stretch and shear out of its plane. Its strain is counted from the stress-free cell's lattice in the same functional, made tetragonal at its own volume, and is positive in tension. Force constants are by central differences: along all 69 directions in PBEsol, and along the soft and polar ones (13 in r²SCAN+rVV10 and 13 in the LDA) in the others, with PBEsol's between the rest. Optical permittivities and Born charges are by perturbation theory, which VASP doesn't have for meta-GGAs. So each permittivity that is labelled r²SCAN+rVV10 has that functional's structure and forces, but PBEsol's optical part and Born charges on that structure. For fields of 1 MV/cm, the atoms are relaxed at fixed strain under the field's forces on their zero-field Born charges, with the symmetry that the field leaves. Gaps are on a finer mesh through Γ. A hybrid's is for the r²SCAN+rVV10 structure, as PBEsol's gap there plus the hybrid's change from it on a coarse mesh. The dielectric-dependent hybrid is PBE0 with its share of exact exchange set to 1 over PBEsol's mean optical permittivity there.", "definitions": "Permittivities are relative and at fixed strain, for one domain with classical ions at 0 K, and have no part from moving walls, hopping defects or carriers. a, b and c are the conventional axes of the ideal rutile structure, as this cell deforms them. Where it shears them, values along a, b and c are along the three perpendicular directions that lie nearest to them. A mean is a third of the trace. A numerical range is for every force constant being 0.1 eV/Å² stiffer or softer, and a permittivity is given as over a value where a direction that carries a dipole is too flat to resolve. The permittivity between two fields is the change in electric displacement over the change in field, each applied to the relaxed cell. An axis's soft mode is the lowest transverse vibration that gives at least a tenth of the ions' permittivity along it, or else the one that gives most. Where several give about a tenth, a slight change in the forces can change which that is. Even with no strain, a film's plane can split equal vibrations, and so their share. A negative frequency is an imaginary one. A polar distortion is one that allows a polarisation which the ions on their ideal sites wouldn't, and may be only a dopant's off-centring. Shifts are from the nearest ideal sites, less the anions' mean shift. Their polarisation has no part from the electrons, and includes that of the atoms that move around a dopant or vacancy, which isn't ferroelectricity. Space groups hold within 0.012 Å, and coordinations are Hoppe's effective ones. A cell's framework is the bonds of the cations on Ti's sites, up to 1.3 times each one's mean length. The cell counts as its phase while it keeps most of the ideal framework's bonds, gains few others, and keeps roughly its shape, so it may be tilted, distorted, or rebuilt around a dopant.", "known_errors": ["Against measurements, where the first method is judged by marks that were set beforehand. In these checks alone, a cell with any polar distortion counts as having a 1/ε of 0, since none of the measured crystals is ferroelectric.", "1/ε of rutile, anatase, SnO₂ and GeO₂ at room temperature, in r²SCAN+rVV10, PBEsol and the LDA: 7 values are off by a mean 27%, 31% and 21%, or with signs −23%, −31% and −19% (mark 20%). That misses.", "1/ε of rutile, titanates and BaZrO₃ under 50 K, in r²SCAN+rVV10, PBEsol and the LDA: 6 values are off by a mean 32%, 49% and 31%, or with signs −27%, −49% and −2.7% (mark 20%). That misses.", "1/ε between undoped oxides or their axes, in r²SCAN+rVV10, PBEsol and the LDA: 20 changes are off by 23%, 24% and 26% of their mean size (mark 50%); the sign is right in 20, 20 and 20 of 20 (mark 80%). That passes. Scored again afterwards, with each polar cell's own permittivity: 20 changes are off by 24%, 26% and 26% of their mean size; the sign is right in 20, 19 and 20 of 20.", "Anatase's soft mode under strain, with no measurement on strained rutile, in r²SCAN+rVV10, PBEsol and the LDA: 3 changes are off by 113%, 121% and 62% of their mean size (mark 50%); the sign is right in 3, 3 and 3 of 3 (mark 100%). That misses.", "SrTiO₃'s permittivity between ±1 MV/cm at room temperature, from a fit that is probably extrapolated, and which of two directions in rutile a field lowers more, in r²SCAN+rVV10, PBEsol and the LDA: 1 value is off by 39%, 54% and 17%, or with signs 39%, 54% and 17% (mark 30%); the sign is right in 1, 1 and 1 of 1 (mark 100%). That misses.", "Undoped oxides' soft modes at room temperature, in r²SCAN+rVV10, PBEsol and the LDA: 11 values are off by a mean 17%, 27% and 15%, or with signs −14%, −27% and −9% (mark 15%). That misses.", "Lattice constants from rutile to RuO₂, IrO₂ and SnO₂, in r²SCAN+rVV10, PBEsol and the LDA: 6 changes are off by 10%, 17% and 16% of their mean size (mark 20%); the sign is right in 6, 6 and 6 of 6 (mark 100%). That passes.", "Undoped oxides' lattice constants at room temperature, in r²SCAN+rVV10, PBEsol and the LDA: 12 values are off by a mean 0.2%, 0.3% and 1.2%, or with signs −0.2%, −0.3% and −1.2% (mark 0.5%). That passes.", "Undoped oxides' optical permittivity, which for the first method is PBEsol's on its structure, in r²SCAN+rVV10, PBEsol and the LDA: 7 values are off by a mean 15%, 16% and 15%, or with signs 15%, 16% and 15% (mark 10%). That misses.", "Undoped oxides' gaps, mostly optical ones, in HSE06, the dielectric-dependent hybrid, r²SCAN+rVV10, PBEsol and the LDA: 18 values are off by a mean 8%, 6%, 29%, 42% and 40%, or with signs −2.6%, 3.0%, −29%, −42% and −40% (mark 10%); 11 changes are off by 38%, 20%, 38%, 48% and 43% of their mean size (mark 50%); the sign is right in 10, 11, 10, 9 and 10 of 11 (mark 80%). That passes.", "Undoped rutile TiO₂ is much too soft here. Its permittivity in r²SCAN+rVV10 is about 270 along a and 440 along c, against a measured 90 and 167 at room temperature, and 115 and 251 at 4 K (Samara and Peercy). So it probably turns polar too readily with strain or dopants. In PBEsol even the stress-free crystal distorts, by its vibration at (½, ½, ¼), which the real one doesn't.", "A ferroelectric cell's permittivity is that of one frozen domain. So a dopant or strain that makes it more polar can lower it here, and yet raise it at room temperature, by bringing the Curie point nearer. No such permittivity has a check against measurements.", "A finer k-mesh moved a soft mode's force constant by up to 0.1 eV/Å² in rutile, anatase and SrTiO₃, which is about 3% of a permittivity of 100, and 30% of one of 1,000. Equivalent axes can differ by as much. Four cases were repeated whole on finer meshes, which moved their gaps by under 1%.", "In the first 63 repeats in Quantum ESPRESSO, with other potentials, PBEsol's 1/ε differed by a median 3%. Soft crystals differed more: KTaO₃'s permittivity was about 330 here and 2,500 there, and BaO's 109 and 75.", "The learned potential slightly favours polar forms. Of the first 135 cells that were searched again from another seed, two ended lower, by 1 and 4 meV per formula unit. "], "static_permittivity_normal_to_the_film": {"r²SCAN+rVV10": 198, "PBEsol": 212, "LDA": 254}, "static_permittivity_along_a_b_c": {"r²SCAN+rVV10": [112, 112, 198], "PBEsol": [99.0, 99.0, 212], "LDA": [122, 122, 254]}, "mean_static_permittivity": {"r²SCAN+rVV10": 140, "PBEsol": 137, "LDA": 166}, "optical_permittivity_along_a_b_c": {"PBEsol on the r²SCAN+rVV10 structure": [6.58, 6.58, 8.49], "PBEsol": [6.45, 6.45, 8.38], "LDA": [6.75, 6.75, 8.67]}, "normal to the film": {"static_permittivity's_numerical_range": {"r²SCAN+rVV10": [189, 209], "PBEsol": [201, 225], "LDA": [240, 270]}, "permittivity_between_fields_of_±1_MV_per_cm": {"r²SCAN+rVV10": 211, "PBEsol": 235, "LDA": 336}, "polarisation_gained_in_each_field_uC_per_cm2": {"r²SCAN+rVV10": [18.61, 18.61], "PBEsol": [20.73, 20.73], "LDA": [29.63, 29.63]}, "energy_stored_in_each_field_J_per_cm3": {"r²SCAN+rVV10": [9.6, 9.6], "PBEsol": [10.85, 10.85], "LDA": [17.1, 17.1]}}, "soft_mode_along_a_b_c_per_cm": {"r²SCAN+rVV10": [114, 114, 145], "PBEsol": [115, 115, 131], "LDA": [117, 117, 132]}, "its_share_of_the_ions'_permittivity": {"r²SCAN+rVV10": [0.52, 0.52, 0.93], "PBEsol": [0.53, 0.53, 0.27], "LDA": [0.43, 0.43, 0.94]}, "the_cell's_lowest_and_highest_optical_vibration_per_cm": {"PBEsol": [44, 766]}, "gap_eV": {"r²SCAN+rVV10": 2.37, "PBEsol": 2.05, "LDA": 1.97, "HSE06": 3.54, "dielectric-dependent hybrid": 3.26}, "dielectric-dependent_hybrid's_share_of_exact_exchange": 0.139, "space_group": {"r²SCAN+rVV10": "I-4", "PBEsol": "I-4", "LDA": "I-4"}, "a_b_c_A": {"r²SCAN+rVV10": [4.721, 4.721, 2.909], "PBEsol": [4.731, 4.731, 2.899], "LDA": [4.688, 4.688, 2.874]}, "angles_deg": {"r²SCAN+rVV10": [90.0, 90.0, 90.0], "PBEsol": [90.0, 90.0, 90.0], "LDA": [90.0, 90.0, 90.0]}, "volume_per_formula_unit_A3": {"r²SCAN+rVV10": 32.42, "PBEsol": 32.44, "LDA": 31.58}, "mean_polar_shift_of_Ti_along_a_b_c_A": {"r²SCAN+rVV10": [0.0, 0.0, 0.0], "PBEsol": [0.0, 0.0, 0.0], "LDA": [0.0, 0.0, 0.0]}, "as_a_film": {"normal_along_a_b_c": [0.0, 0.0, 1.0], "mean_stress_in_the_plane_GPa": {"r²SCAN+rVV10": 8.5, "PBEsol": 7.4, "LDA": 9.3}, "energy_over_the_stress-free_cell_meV_per_formula_unit": {"r²SCAN+rVV10": 56.6, "PBEsol": 49.2, "LDA": 60.2}}, "what_explains_them_in_r²SCAN+rVV10": {"by_element": {"Ti": {"mean_bond_A": 1.953, "shortest_bond_A": 1.87, "coordination": 5.6, "largest_shift_A": 0.15, "mean_PBEsol_born_charge_along_a_b_c_e": [5.54, 5.54, 7.5]}, "O": {"largest_shift_A": 0.02, "mean_PBEsol_born_charge_along_a_b_c_e": [-2.77, -2.77, -3.75]}}, "framework's_bonds": {"ideal": 48, "lost": 0, "new": 0}, "valence_edge": {"over_the_mean_potential_at_the_oxygen_cores_eV": 122.63, "elements'_shares": {"O": 0.94, "Ti": 0.06}}, "conduction_edge": {"over_the_mean_potential_at_the_oxygen_cores_eV": 125.0, "elements'_shares": {"Ti": 0.96}}}, "changes": {"from": "rutile TiO₂, as a (001) film at 0% biaxial strain", "1000 over the static permittivity normal to the film": {"r²SCAN+rVV10": 2.8, "PBEsol": 3.6, "LDA": 0.9, "methods_agree_on_the_sign": "yes"}, "1000 over the mean static permittivity": {"r²SCAN+rVV10": 4.0, "PBEsol": 5.3, "LDA": 1.9, "methods_agree_on_the_sign": "yes"}, "the permittivity between fields of ±1 MV/cm normal to the film": {"r²SCAN+rVV10": -93.0, "PBEsol": -180.0, "LDA": 64.0, "methods_agree_on_the_sign": "no"}, "the gap, in eV": {"r²SCAN+rVV10": 0.16, "PBEsol": 0.18, "LDA": 0.13, "HSE06": 0.14, "dielectric-dependent hybrid": 0.26, "methods_agree_on_the_sign": "yes"}}, "wholly_in_r²SCAN+rVV10": {"method": "The same structure and force constants, with r²SCAN+rVV10's own optical permittivity and Born charges, from finite fields on a k-mesh of their own. In tests in PBEsol, such meshes made the optical permittivity 2 to 3% too low.", "static_permittivity_along_a_b_c": [107, 107, 187], "optical_permittivity_along_a_b_c": [5.78, 5.78, 7.39]}, "r²SCAN+rVV10_structure": {"cell_A": [[4.721, 4.721, 0.0], [4.721, -4.721, 0.0], [-4.721, 0.0, -5.818]], "fractional_positions": {"Ti": "0.3700 0.8532 0.7504; 0.1073 0.6374 0.2496; 0.8804 0.3972 0.7504; 0.2718 0.2446 0.4996; 0.6422 0.1122 0.2496; 0.0128 0.0177 0.0004; 0.7278 0.7550 0.4996; 0.4876 0.4828 0.0004", "O": "0.3750 0.1826 0.7495; 0.3747 0.5684 0.7494; 0.0581 0.7500 0.5005; 0.4440 0.7503 0.5006; 0.1264 0.3182 0.2505; 0.1257 0.9314 0.2506; 0.1936 0.5001 0.9994; 0.8745 0.0669 0.7495; 0.8747 0.6810 0.7494; 0.5566 0.2503 0.5006; 0.9424 0.2505 0.5005; 0.6241 0.4322 0.2505; 0.3058 0.9993 0.9994; 0.6928 0.9986 0.9995; 0.6249 0.8192 0.2506; 0.8068 0.5009 0.9995"}}, "run_times": ["a search with the learned potential PET-MAD, 2 runs (24 atoms): 63 to 98 s each on 16 vCPUs (AMD EPYC).", "PBEsol relaxation in VASP, 7 runs (24 atoms): 226 to 577 s each on 16 vCPUs (AMD EPYC, Intel Xeon).", "PBEsol forces on displaced atoms in VASP, 12 runs (24 atoms): 512 to 931 s each on 16 vCPUs (AMD EPYC, Intel Xeon).", "r²SCAN+rVV10 relaxation in VASP, 2 runs (24 atoms): 1,214 to 1,492 s each on 16 vCPUs (AMD EPYC).", "PBEsol permittivity and Born charges by perturbation theory in VASP, 3 runs (24 atoms): 913 to 1,226 s each on 16 vCPUs (AMD EPYC).", "r²SCAN+rVV10 forces on displaced atoms in VASP, 6 runs (24 atoms): 435 to 773 s each on 16 vCPUs (Intel Xeon).", "r²SCAN+rVV10 relaxation under constant forces in VASP, 2 runs (24 atoms): 1,411 to 2,426 s each on 16 vCPUs (AMD EPYC).", "r²SCAN+rVV10 levels on a fine mesh in VASP (24 atoms): 452 s on 16 vCPUs (Intel Xeon).", "PBEsol relaxation under constant forces in VASP (24 atoms): 517 s on 16 vCPUs (AMD EPYC).", "PBEsol levels on a fine mesh in VASP, 3 runs (24 atoms): 180 to 295 s each on 16 vCPUs (AMD EPYC, Intel Xeon).", "LDA relaxation in VASP, 2 runs (24 atoms): 347 to 877 s each on 16 vCPUs (AMD EPYC).", "LDA forces on displaced atoms in VASP, 2 runs (24 atoms): 286 to 745 s each on 16 vCPUs (AMD EPYC, Intel Xeon).", "LDA permittivity and Born charges by perturbation theory in VASP (24 atoms): 1,050 s on 16 vCPUs (AMD EPYC).", "LDA relaxation under constant forces in VASP (24 atoms): 543 s on 16 vCPUs (AMD EPYC).", "LDA levels on a fine mesh in VASP (24 atoms): 233 s on 16 vCPUs (AMD EPYC).", "HSE06 single point in VASP, 2 runs (24 atoms): 477 to 667 s each on 32 vCPUs (AMD EPYC).", "dielectric-dependent hybrid single point in VASP (24 atoms): 431 s on 32 vCPUs (AMD EPYC).", "r²SCAN+rVV10 permittivity and Born charges in finite fields in VASP (24 atoms): 1,342 s on 32 vCPUs (AMD EPYC)."]}